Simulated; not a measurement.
{"material": "amorphous SiO₂/largely crystalline HfO₂ with an oxide layer of 50% Al and 50% Zr", "family": "dipole layers between amorphous silica and largely crystalline hafnia", "design": {"dopant": "Al", "codopant": "Zr", "share": 50}, "added_cations_1e14_per_cm2": {"Al": 3.63, "Zr": 3.63}, "method": "Learned potentials made this structure. NEP89 quenched the two films, and PET-MAD relaxed them, and then, with every mass set to 25 u, melted the middle of the stack at 5000 K, held it at 3200 K for 4.5 ps, cooled it to 1400 K in 9 ps and then to 100 K, and relaxed it. r²SCAN at 500 eV (PAW, Γ point, dipole correction) then relaxed it for up to 12 steps, towards 0.12 eV/Å. Atoms tagged 0 stayed where the potentials put them, and those tagged 2 moved as one body. The undoped stacks' and crystalline oxides' values were calculated beforehand in the DFT code, with the same PAW files. A threshold shift is the vacuum step of a blank, which is the same stack with a layer of HfO₂, less this stack's.", "check_against_measurements": "This method missed its check: for six elements, differences between mean shifts were 0.32 V off, where 0.25 was allowed and predicting no change gives 0.44. That supports a large change's direction, and not its size. The other quantities are unchecked. Measured with Al alone, in other stacks: +40 mV for each 10¹⁴/cm² (Suarez-Segovia et al., IEEE Electron Device Letters), and +0.12 V for 0.56 nm of its oxide (Zheng et al., IEEE Transactions on Electron Devices, 2022). No measured shift was compared for Zr.", "limits": "There is no silicon channel, gate metal or fixed charge, and the layer was put at the interface by hand. The potentials have no explicit long-range electrostatics. PET-MAD's energies favour large dipoles more than r²SCAN's do, so it probably exaggerates differences between layers. The slab's free faces can set its gap. The melt's height is fixed by an assumed volume for each oxide, which the added thickness mostly repeats.", "note": "This is one small glass. Its step scatters from glass to glass by 0.6 to 1.2 V, depending on the layer, so only the mean of many is a prediction. A state's shares are as the DFT code divides it among the atoms, and another division would give other shares.", "zero_of_the_shifts": "The blank only adds HfO₂ to HfO₂, which should shift nothing, yet its vacuum step lies 0.26 ± 0.05 V from that of the stack with no layer, for an unknown cause. So the zero of these shifts is unsure by about that much, and those from the blank were mostly more negative than the measured ones.", "threshold_shift_of_all_cells_V": {"mean": 0.092, "standard_error": 0.076, "cells": 128, "mean_from_the_stack_with_no_layer": 0.357}, "r2SCAN": {"vacuum_step_hafnia_less_silica_eV": 1.313, "slab_gap_eV": 1.544, "highest_filled_state_shares": {"O": 0.96, "Si": 0.0, "Hf": 0.04, "Zr": 0.0, "Al": 0.0}, "lowest_empty_state_shares": {"O": 0.49, "Si": 0.51, "Hf": 0.0, "Zr": 0.0, "Al": 0.0}, "threshold_shift_V": -2.197, "largest_force_left_eV_per_angstrom": 0.104, "dopants": {"Al": {"effective_coordination_number": 4.08, "oxygen_bond_angstrom": 1.779, "share_of_its_oxygens_on_Si": 0.14, "share_of_its_oxygens_on_Hf": 0.79}, "Zr": {"effective_coordination_number": 5.05, "oxygen_bond_angstrom": 2.064, "share_of_its_oxygens_on_Si": 0.12, "share_of_its_oxygens_on_Hf": 0.76}}, "Si_O_Si_bridges": 45, "oxygens_on_one_Si": 6, "O_O_bonds": 0}, "structure_from_the_learned_potentials": {"cell_angstrom": [10.5, 10.5, 29.0], "elements": "O Si O O O O Si O O O Si O O Si O O Si Si Si O O Si O O O Si Si O Si O O O Si O O Si Si O O Si O Si O Si O O O O Si Si O O Si O O Si O O Si O O O O O O O Si O O O Si O O O Hf O O O O O Hf O O Hf O O Hf O O O Hf O O O Hf O O O Hf O Hf O O O O O O O O O O O Hf O O Hf Hf Hf O O Hf O O Hf Hf Hf Hf Hf Hf Hf O O O Hf Hf Hf O O O O O O Hf O Zr O Al O Zr O O Zr O O Al Al O O O O O O O O Al Zr", "tags": "0100100010110011011101001011001101001001100010000001001000010111011011111122122211121122122121122121112221121222221121222221212221111111211112121111111111111111111111", "positions_angstrom": [[7.891, 5.193, 6.492], [9.176, 1.985, 10.778], [6.822, 0.282, 8.221], [1.609, 0.13, 8.172], [2.05, 1.31, 10.368], [0.536, 1.276, 6.05], [8.693, 3.921, 7.156], [8.406, 7.182, 8.193], [0.484, 10.173, 11.728], [0.491, 7.145, 8.085], [8.951, 4.787, 10.229], [7.78, 1.82, 9.989], [2.058, 3.404, 5.542], [9.74, 7.282, 9.132], [9.943, 6.05, 10.166], [6.181, 9.203, 10.546], [4.563, 2.6, 8.43], [2.013, 6.375, 11.753], [4.524, 2.839, 11.503], [7.563, 5.408, 10.704], [5.439, 8.671, 7.925], [10.382, 8.705, 11.529], [3.94, 5.146, 5.403], [1.858, 6.798, 5.812], [3.41, 3.141, 12.597], [4.308, 0.776, 6.102], [6.002, 5.446, 10.981], [1.083, 7.666, 11.531], [6.03, 9.64, 9.075], [7.02, 7.79, 6.019], [5.088, 1.319, 11.817], [2.762, 0.298, 12.728], [7.302, 1.797, 8.488], [9.669, 8.616, 10.044], [4.41, 7.724, 5.657], [0.564, 7.515, 6.489], [5.015, 8.194, 11.403], [9.622, 7.086, 5.861], [4.414, 2.258, 5.353], [1.538, 0.901, 11.87], [8.832, 1.119, 12.08], [1.221, 1.483, 8.974], [6.127, 2.892, 8.528], [3.434, 6.524, 6.139], [5.137, 5.641, 9.613], [3.928, 3.719, 7.476], [5.436, 10.142, 5.744], [4.317, 1.161, 7.693], [8.194, 6.815, 6.612], [3.628, 3.622, 5.887], [8.135, 2.38, 7.204], [4.575, 7.572, 15.272], [0.884, 2.815, 6.471], [3.536, 6.479, 7.749], [10.2, 1.533, 9.573], [1.424, 10.497, 6.55], [8.848, 4.271, 8.716], [2.868, 0.084, 5.814], [5.616, 8.594, 6.308], [9.426, 3.553, 11.14], [0.703, 9.109, 6.231], [5.8, 6.85, 11.825], [0.895, 2.156, 12.625], [4.019, 7.938, 10.125], [10.112, 3.799, 6.382], [4.045, 2.785, 9.936], [3.757, 6.465, 9.365], [1.507, 2.741, 7.987], [1.231, 5.237, 12.582], [9.304, 8.447, 12.731], [4.36, 0.318, 12.903], [2.56, 5.855, 10.28], [3.244, 6.919, 12.672], [4.68, 0.892, 18.026], [10.189, 0.544, 22.118], [8.442, 9.928, 21.831], [10.436, 9.018, 17.594], [6.69, 9.606, 23.642], [8.44, 7.204, 21.639], [8.437, 1.954, 21.631], [5.389, 1.495, 16.116], [3.132, 5.085, 14.839], [7.534, 1.189, 14.945], [4.938, 8.458, 23.22], [9.02, 3.212, 19.104], [5.951, 3.588, 15.727], [1.438, 8.46, 23.223], [1.438, 4.681, 21.833], [7.252, 8.902, 14.099], [4.938, 9.929, 21.828], [8.438, 3.205, 23.217], [7.161, 7.451, 16.229], [8.439, 4.679, 21.831], [3.287, 6.35, 17.536], [8.739, 7.912, 17.326], [3.19, 1.913, 23.587], [3.193, 7.164, 23.596], [8.59, 5.926, 17.721], [6.689, 5.793, 22.122], [2.94, 0.47, 19.884], [8.541, 1.267, 19.21], [1.022, 3.22, 15.402], [4.936, 4.68, 21.832], [6.685, 7.165, 23.59], [6.688, 1.913, 23.585], [3.163, 5.817, 20.069], [4.766, 0.716, 14.388], [4.935, 7.205, 21.636], [2.097, 8.3, 18.763], [4.936, 1.954, 21.631], [10.185, 1.912, 23.59], [1.438, 9.93, 21.83], [3.188, 0.544, 22.116], [1.435, 7.207, 21.641], [1.534, 1.89, 18.209], [7.393, 5.133, 16.027], [8.44, 8.457, 23.222], [8.587, 5.048, 19.526], [3.187, 9.606, 23.643], [1.435, 1.957, 21.633], [4.937, 3.205, 23.217], [10.19, 9.604, 23.646], [10.186, 7.162, 23.599], [1.581, 6.377, 19.138], [10.188, 5.795, 22.125], [0.271, 3.18, 17.173], [1.437, 3.207, 23.219], [6.69, 0.542, 22.115], [3.187, 5.795, 22.124], [5.965, 9.93, 18.571], [4.934, 8.179, 18.629], [4.225, 4.043, 18.649], [6.783, 0.586, 19.989], [1.805, 3.665, 13.626], [3.498, 8.331, 17.049], [1.357, 10.282, 18.858], [6.688, 4.353, 23.645], [6.726, 5.623, 19.95], [5.452, 9.712, 16.486], [10.218, 6.038, 19.981], [7.831, 9.362, 18.286], [10.188, 4.352, 23.647], [0.698, 9.238, 15.762], [3.186, 4.353, 23.647], [4.934, 6.098, 19.134], [7.918, 5.897, 14.287], [6.064, 8.496, 15.354], [2.262, 10.0, 16.896], [3.431, 2.199, 18.784], [10.247, 0.047, 14.642], [3.696, 2.568, 16.575], [4.178, 4.521, 16.541], [10.18, 0.347, 19.877], [4.762, 9.253, 12.573], [8.286, 1.92, 16.34], [3.219, 6.81, 14.418], [5.611, 4.044, 11.665], [9.618, 1.351, 17.329], [9.609, 7.918, 15.439], [7.043, 1.492, 17.515], [2.085, 7.84, 15.362], [8.772, 3.623, 16.274], [1.003, 4.841, 17.963], [5.798, 5.57, 17.305], [8.475, 7.53, 14.09], [8.57, 0.041, 13.681]]}, "structure_after_r2SCAN": {"cell_angstrom": [10.5, 10.5, 29.0], "elements": "O Si O O O O Si O O O Si O O Si O O Si Si Si O O Si O O O Si Si O Si O O O Si O O Si Si O O Si O Si O Si O O O O Si Si O O Si O O Si O O Si O O O O O O O Si O O O Si O O O Hf O O O O O Hf O O Hf O O Hf O O O Hf O O O Hf O O O Hf O Hf O O O O O O O O O O O Hf O O Hf Hf Hf O O Hf O O Hf Hf Hf Hf Hf Hf Hf O O O Hf Hf Hf O O O O O O Hf O Zr O Al O Zr O O Zr O O Al Al O O O O O O O O Al Zr", "tags": "0100100010110011011101001011001101001001100010000001001000010111011011111122122211121122122121122121112221121222221121222221212221111111211112121111111111111111111111", "positions_angstrom": [[7.891, 5.193, 6.492], [9.205, 1.997, 10.75], [6.822, 0.282, 8.221], [1.609, 0.13, 8.172], [2.085, 1.334, 10.334], [0.536, 1.276, 6.05], [8.693, 3.921, 7.156], [8.406, 7.182, 8.193], [0.58, 10.206, 11.681], [0.491, 7.145, 8.085], [9.005, 4.792, 10.224], [7.8, 1.862, 9.976], [2.058, 3.404, 5.542], [9.74, 7.282, 9.132], [9.999, 6.054, 10.156], [6.096, 9.167, 10.533], [4.563, 2.6, 8.43], [2.14, 6.43, 11.645], [4.619, 2.822, 11.451], [7.636, 5.444, 10.678], [5.439, 8.671, 7.925], [10.536, 8.72, 11.434], [3.94, 5.146, 5.403], [1.858, 6.798, 5.812], [3.536, 3.129, 12.564], [4.308, 0.776, 6.102], [6.076, 5.442, 10.932], [1.291, 7.742, 11.297], [6.03, 9.64, 9.075], [7.02, 7.79, 6.019], [5.156, 1.292, 11.7], [2.857, 0.352, 12.703], [7.302, 1.797, 8.488], [9.73, 8.644, 9.994], [4.41, 7.724, 5.657], [0.564, 7.515, 6.489], [4.84, 8.056, 11.506], [9.622, 7.086, 5.861], [4.414, 2.258, 5.353], [1.621, 0.954, 11.86], [8.915, 1.102, 12.02], [1.221, 1.483, 8.974], [6.127, 2.892, 8.528], [3.434, 6.524, 6.139], [5.226, 5.633, 9.548], [3.928, 3.719, 7.476], [5.436, 10.142, 5.744], [4.317, 1.161, 7.693], [8.194, 6.815, 6.612], [3.628, 3.622, 5.887], [8.135, 2.38, 7.204], [4.905, 7.456, 15.077], [0.884, 2.815, 6.471], [3.536, 6.479, 7.749], [10.199, 1.532, 9.529], [1.424, 10.497, 6.55], [8.848, 4.271, 8.716], [2.868, 0.084, 5.814], [5.616, 8.594, 6.308], [9.49, 3.557, 11.117], [0.703, 9.109, 6.231], [5.848, 6.811, 11.793], [0.99, 2.237, 12.566], [3.999, 7.887, 10.089], [10.112, 3.799, 6.382], [4.045, 2.819, 9.92], [3.823, 6.424, 9.336], [1.507, 2.741, 7.987], [1.404, 5.41, 12.624], [9.537, 8.366, 12.645], [4.47, 0.325, 12.844], [2.655, 5.744, 10.246], [3.456, 7.058, 12.477], [5.118, 0.879, 17.846], [10.623, 0.345, 21.873], [8.876, 9.729, 21.586], [10.829, 8.847, 17.456], [7.124, 9.407, 23.398], [8.874, 7.005, 21.394], [8.871, 1.755, 21.387], [5.772, 1.481, 15.956], [3.402, 5.074, 14.644], [7.809, 1.079, 14.839], [5.372, 8.259, 22.975], [9.525, 3.124, 18.871], [6.29, 3.528, 15.517], [1.872, 8.261, 22.979], [1.872, 4.482, 21.589], [7.483, 8.847, 13.906], [5.372, 9.73, 21.584], [8.872, 3.006, 22.973], [7.6, 7.333, 15.866], [8.873, 4.48, 21.587], [3.648, 6.289, 17.33], [9.132, 7.802, 17.117], [3.624, 1.714, 23.342], [3.627, 6.965, 23.351], [8.968, 5.809, 17.485], [7.123, 5.594, 21.878], [3.422, 0.347, 19.659], [8.948, 1.175, 19.036], [1.35, 3.16, 15.322], [5.37, 4.482, 21.588], [7.119, 6.966, 23.346], [7.122, 1.714, 23.341], [3.583, 5.701, 19.836], [4.975, 0.753, 14.279], [5.369, 7.006, 21.391], [2.53, 8.23, 18.607], [5.37, 1.756, 21.387], [10.619, 1.713, 23.346], [1.872, 9.731, 21.586], [3.622, 0.345, 21.872], [1.869, 7.008, 21.396], [1.924, 1.8, 18.094], [7.775, 5.002, 15.807], [8.874, 8.258, 22.977], [9.005, 4.947, 19.303], [3.621, 9.407, 23.399], [1.869, 1.758, 21.389], [5.371, 3.006, 22.973], [10.624, 9.405, 23.402], [10.62, 6.963, 23.355], [1.988, 6.309, 18.974], [10.622, 5.596, 21.881], [0.631, 3.08, 17.122], [1.871, 3.008, 22.975], [7.124, 0.343, 21.871], [3.621, 5.596, 21.88], [6.32, 9.846, 18.383], [5.312, 8.088, 18.445], [4.669, 3.989, 18.432], [7.225, 0.421, 19.777], [1.961, 3.731, 13.575], [3.851, 8.279, 16.9], [1.785, 10.194, 18.739], [7.122, 4.154, 23.4], [7.141, 5.485, 19.711], [5.744, 9.598, 16.312], [10.625, 5.925, 19.749], [8.143, 9.235, 17.958], [10.622, 4.154, 23.403], [1.035, 9.256, 15.636], [3.62, 4.154, 23.402], [5.355, 6.017, 18.941], [8.359, 5.734, 14.067], [6.368, 8.397, 15.191], [2.617, 9.961, 16.764], [3.834, 2.153, 18.6], [10.531, 0.047, 14.517], [4.051, 2.541, 16.419], [4.532, 4.491, 16.355], [10.566, 0.204, 19.674], [4.787, 9.24, 12.585], [8.693, 1.789, 16.175], [3.49, 6.792, 14.28], [5.72, 4.013, 11.579], [10.025, 1.196, 17.15], [9.964, 7.936, 15.239], [7.454, 1.438, 17.367], [2.403, 7.857, 15.184], [9.136, 3.493, 16.099], [1.458, 4.717, 17.824], [6.176, 5.547, 17.06], [8.705, 7.446, 14.043], [8.841, -0.07, 13.577]]}, "run_times": ["melt and quench of 2 cells with the learned potential PET-MAD, 64 runs (166 atoms): 2,160 to 4,729 s each on 4 vCPUs (Intel Xeon).", "r²SCAN relaxation, 128 runs (166 atoms): 83 to 837 s each on 16 vCPUs (AMD EPYC, Intel Xeon).", "HSE06 single point, 4 runs (166 atoms): 379 to 714 s each on 16 vCPUs (AMD EPYC, Intel Xeon)."]}